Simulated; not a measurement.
{"title": "The residual resistivity of W (bcc) with Mo on sites of W, 25.0 for each 100 of all its sites", "composition, at.%": {"W": 75.0, "Mo": 25.0}, "the perfect crystal": "W (bcc), Im-3m (229)", "series": ["The residual resistivity of W (bcc) with Mo on sites of W", "The residual resistivity of W (bcc) with defects, about 25 for each 100 of all the crystal's sites", "The residual resistivity of metals with Mo on sites of the host, about 25 for each 100 of all the crystal's sites"], "method": "The Kubo–Greenwood formula, summed by our own script on the levels and velocities of plane-wave PAW DFT in VASP 6.6.1, in r²SCAN, PBEsol and LDA, all on structures that PBEsol relaxed at 400 eV on 2×2×2 k-points. Each method has one self-consistent run on each cell, on 8 other inequivalent k-points, at 400 eV, with a Gaussian smearing of 0.1 eV and the PBE PAW datasets Mo and W. The runs have no spin, and no moments were tried. A periodic cell conducts perfectly by itself, so each one's conductivity, as a mean over directions, was summed with an added scattering rate η of 0.1 to 0.5 eV (a Lorentzian's half width), and fitted to 1/(ρ + aη) + cη. The result is the cells' mean ρ, and the extrapolation is our own. The atoms are at rest, so it leaves out phonons, as well as grain boundaries, surfaces, spin–orbit coupling and localisation beyond the cell.", "structures found by": "Three supercells of different shapes each had 200 W sites. In each, 50 random W atoms were replaced by Mo. Each cell was shaken and relaxed on the learned potential PET-MAD, and PBEsol then relaxed its atoms and its cell. The disorder is frozen in, and wasn't annealed. We didn't calculate whether the crystal would hold so much, or would hold it in this form, so a real film may instead have other defects, clusters or a second phase.", "our tests": "We compared about 680 of our results with about 3 defects for each 100 sites, in PBEsol, with the dilute limit by another method and program, which they needn't match exactly. In hosts with ample carriers, about 530 defects with no spin gave a median of 0.99 times that limit, with four fifths between 0.78 and 1.22 times, and all between 0.3 and 2.5. Another 70 weak scatterers, whose limit is under 5 µΩ·cm, gave 0.8 to 2.3 times, and 34 that were run with spin 0.2 to 1.9. In semimetals and other hosts with few carriers, 46 gave 0.1 to 3.3 times. That leaves out the cases that we call unresolved and ten whose guests lay in another place, and no larger amount was compared. The functionals share these errors, so their spread is no bound on them.", "lab check": "This method narrowly passed its lab check on crystals. r²SCAN (or PBEsol, for three with moments) was off by a factor of 1.32 on average, where our limit for passing is 1.35, against the measured residual resistivities of 21 crystals with 2 to 26% of vacancies or solutes. It gave 0.6 to 1.3 times the measured value, but 3.5 times for one nitride whose perfect crystal is unstable. It put in the right order all ten pairs that differ only in amount, and whose measured values differ by over 20%. None had interstitials or exchanged atoms, and none was of NiAl, TiN, Ru, Mo, Rh or Ir.", "doubts": ["The perfect crystal should give zero, but gives 0.11 µΩ·cm in r²SCAN, 0.13 µΩ·cm in PBEsol and 0.12 µΩ·cm in LDA, as the fit can take low transitions between a crystal's own bands for scattering. This value may be too high by about as much.", "Spin–orbit coupling, which these values lack, raised the resistivity of a lone defect of their sort by 134% in our other runs.", "Some of these results are doubtful; see the notes after them."], "results": {"r²SCAN": {"the same for the perfect crystal, which should give zero, µΩ·cm": 0.1, "states at the Fermi level, per eV and atom": 0.45, "the perfect crystal's states there": 0.4}}, "the methods' range, as % of their mean": 9, "the resistivity over the number of defects for each 100 of all the sites, µΩ·cm": {"r²SCAN": 0.048}, "each element's rough share of the states at the Fermi level within the atoms' spheres, in r²SCAN, %": {"W": 72, "Mo": 28}, "the first cell": {"vectors, Å": [[-3.134, -6.267, -12.546], [3.135, -12.537, 6.275], [-14.137, -1.57, 4.716]], "atoms, Å": [["Mo", -10.99, -14.1, -4.69], ["Mo", -4.7, -7.83, -10.98], ["Mo", -9.43, -15.67, -3.13], ["Mo", -7.85, -14.1, -4.7], ["Mo", -3.14, -9.4, -9.41], ["Mo", -4.71, -14.1, -4.7], ["Mo", -15.7, -9.4, -6.26], ["Mo", -10.99, -7.84, -7.84], ["Mo", -14.14, -14.11, -1.56], ["Mo", -9.42, -12.54, -3.13], ["Mo", -6.28, -9.4, -6.27], ["Mo", -9.43, -15.67, 0.01], ["Mo", -7.85, -14.1, -1.56], ["Mo", -1.57, -7.83, -7.84], ["Mo", -4.71, -14.1, -1.56], ["Mo", -3.14, -12.54, -3.13], ["Mo", -3.14, -15.67, 0.0], ["Mo", -0.01, -15.67, 0.0], ["Mo", -12.56, -9.4, -3.13], ["Mo", -6.28, -6.27, -6.27], ["Mo", -4.71, -7.84, -4.7], ["Mo", -3.14, -6.27, -6.27], ["Mo", -9.43, -15.67, 3.15], ["Mo", -4.71, -10.97, -1.57], ["Mo", -3.14, -12.54, 0.0], ["Mo", -1.57, -10.97, -1.57], ["Mo", 0.0, -9.4, -3.14], ["Mo", -12.56, -6.27, -3.13], ["Mo", -10.99, -7.84, -1.56], ["Mo", -4.71, -4.7, -4.7], ["Mo", -3.14, -6.27, -3.14], ["Mo", -9.43, -15.67, 6.28], ["Mo", -4.71, -10.97, 1.57], ["Mo", -3.14, -9.4, 0.0], ["Mo", -4.72, -14.11, 4.71], ["Mo", -12.57, -12.54, 6.28], ["Mo", -12.56, -6.27, 0.01], ["Mo", -10.99, -4.7, -1.56], ["Mo", -12.56, -9.41, 3.15], ["Mo", -10.99, -7.84, 1.58], ["Mo", -6.28, -3.14, -3.14], ["Mo", -9.43, -9.4, 3.15], ["Mo", -11.0, -14.11, 7.85], ["Mo", -9.43, -12.54, 6.28], ["Mo", -1.58, -10.97, 4.71], ["Mo", -9.42, -3.13, 0.0], ["Mo", -9.43, -9.4, 6.28], ["Mo", -9.43, -12.54, 9.42], ["Mo", -7.85, -1.57, 1.57], ["Mo", -4.71, -1.57, 1.57], ["W", -9.42, -18.81, -3.13], ["W", -7.85, -17.24, -4.69], ["W", -6.28, -15.67, -6.26], ["W", -6.28, -18.81, -3.13], ["W", -4.71, -17.24, -4.7], ["W", -3.14, -15.67, -6.27], ["W", -1.57, -14.11, -7.84], ["W", -1.57, -17.24, -4.7], ["W", -14.14, -14.11, -4.69], ["W", -12.56, -12.54, -6.26], ["W", -14.13, -17.24, -1.56], ["W", -12.56, -15.67, -3.12], ["W", -9.42, -12.54, -6.26], ["W", -7.85, -10.97, -7.83], ["W", -6.28, -9.4, -9.41], ["W", -12.57, -18.81, 0.02], ["W", -10.99, -17.24, -1.56], ["W", -6.28, -12.54, -6.26], ["W", -4.71, -10.96, -7.84], ["W", -7.86, -17.23, -1.57], ["W", -6.28, -15.66, -3.13], ["W", -3.14, -12.54, -6.27], ["W", -1.57, -10.97, -7.84], ["W", -4.71, -17.24, -1.56], ["W", -3.14, -15.67, -3.13], ["W", -1.57, -14.1, -4.7], ["W", 0.0, -15.67, -3.13], ["W", -14.13, -7.84, -7.83], ["W", -14.13, -10.97, -4.69], ["W", -12.56, -9.4, -6.26], ["W", -12.56, -12.54, -3.13], ["W", -10.99, -10.97, -4.69], ["W", -9.42, -9.4, -6.26], ["W", -7.85, -7.84, -7.83], ["W", -6.27, -6.27, -9.41], ["W", -12.56, -15.67, 0.01], ["W", -10.99, -14.11, -1.56], ["W", -7.85, -10.97, -4.7], ["W", -4.71, -7.83, -7.84], ["W", -3.14, -6.27, -9.41], ["W", -10.99, -17.24, 1.58], ["W", -6.28, -12.54, -3.13], ["W", -4.71, -10.97, -4.7], ["W", -3.14, -9.4, -6.27], ["W", -7.86, -17.24, 1.58], ["W", -6.28, -15.67, 0.0], ["W", -1.57, -10.97, -4.7], ["W", -1.58, -14.1, -1.56], ["W", 0.0, -12.54, -3.13], ["W", -14.13, -7.84, -4.69], ["W", -12.56, -6.27, -6.27], ["W", -14.13, -10.97, -1.56], ["W", -11.0, -7.83, -4.69], ["W", -9.42, -6.27, -6.26], ["W", -12.57, -12.54, 0.01], ["W", -11.0, -10.98, -1.56], ["W", -9.42, -9.4, -3.13], ["W", -7.85, -7.83, -4.7], ["W", -4.71, -4.71, -7.84], ["W", -12.57, -15.68, 3.15], ["W", -11.0, -14.11, 1.58], ["W", -9.43, -12.54, 0.01], ["W", -7.85, -10.97, -1.56], ["W", -6.27, -9.4, -3.13], ["W", -7.85, -14.11, 1.58], ["W", -6.28, -12.54, 0.0], ["W", -3.14, -9.4, -3.13], ["W", -1.57, -7.83, -4.7], ["W", -6.29, -15.67, 3.15], ["W", -4.71, -14.11, 1.57], ["W", -1.58, -14.1, 1.57], ["W", 0.0, -12.53, 0.0], ["W", 1.57, -14.1, 1.57], ["W", -15.7, -6.27, -3.12], ["W", -14.13, -7.84, -1.56], ["W", -12.56, -9.41, 0.01], ["W", -9.42, -6.26, -3.13], ["W", -7.85, -4.7, -4.7], ["W", -12.56, -12.54, 3.15], ["W", -11.0, -10.97, 1.58], ["W", -9.43, -9.4, 0.01], ["W", -7.85, -7.84, -1.56], ["W", -6.27, -6.27, -3.14], ["W", -11.0, -14.11, 4.72], ["W", -9.43, -12.54, 3.15], ["W", -7.86, -10.97, 1.57], ["W", -6.28, -9.41, 0.01], ["W", -4.71, -7.84, -1.56], ["W", -1.57, -4.7, -4.71], ["W", -7.86, -14.11, 4.72], ["W", -6.29, -12.54, 3.15], ["W", -1.57, -7.84, -1.57], ["W", -3.15, -12.54, 3.14], ["W", -1.58, -10.97, 1.57], ["W", 0.0, -9.4, 0.0], ["W", -1.58, -14.11, 4.71], ["W", -0.01, -12.54, 3.13], ["W", -14.13, -4.71, -1.56], ["W", -14.13, -7.84, 1.58], ["W", -9.43, -6.27, 0.0], ["W", -7.85, -4.7, -1.56], ["W", -11.0, -10.97, 4.72], ["W", -7.86, -7.84, 1.57], ["W", -6.28, -6.27, 0.01], ["W", -4.71, -4.7, -1.56], ["W", -3.14, -3.13, -3.14], ["W", -7.86, -10.97, 4.72], ["W", -6.28, -9.41, 3.14], ["W", -4.71, -7.84, 1.57], ["W", -3.14, -6.26, 0.0], ["W", -1.57, -4.7, -1.57], ["W", -7.86, -14.11, 7.85], ["W", -6.29, -12.54, 6.28], ["W", -4.72, -10.97, 4.72], ["W", -3.14, -9.41, 3.14], ["W", -1.57, -7.84, 1.57], ["W", 0.0, -6.27, 0.0], ["W", -3.15, -12.54, 6.28], ["W", 0.0, -9.41, 3.14], ["W", -0.01, -12.54, 6.27], ["W", 1.57, -10.97, 4.71], ["W", -14.13, -4.71, 1.57], ["W", -12.56, -6.27, 3.15], ["W", -10.99, -4.7, 1.57], ["W", -12.57, -9.41, 6.28], ["W", -11.0, -7.84, 4.72], ["W", -9.43, -6.27, 3.14], ["W", -7.86, -4.7, 1.57], ["W", -6.28, -3.13, 0.01], ["W", -11.0, -10.97, 7.85], ["W", -7.86, -7.84, 4.71], ["W", -6.29, -6.27, 3.14], ["W", -4.72, -4.7, 1.57], ["W", -3.14, -3.13, 0.0], ["W", -1.57, -1.56, -1.57], ["W", -7.86, -10.97, 7.85], ["W", -6.29, -9.4, 6.28], ["W", -4.72, -7.84, 4.71], ["W", -3.14, -6.27, 3.14], ["W", -1.57, -4.7, 1.57], ["W", 0.0, -3.13, 0.0], ["W", -1.58, -7.84, 4.71], ["W", -0.01, -6.27, 3.14], ["W", -12.57, -3.13, 3.14], ["W", -12.57, -6.27, 6.28], ["W", -11.0, -4.7, 4.72], ["W", -9.43, -3.13, 3.14], ["W", -7.86, -4.7, 4.71], ["W", -6.28, -3.13, 3.14], ["W", -3.13, -6.27, -12.54]]}, "notes_on_the_results": {"doubts": ["In r²SCAN, PBEsol and LDA a higher range of η moves the value by over 20%."]}, "run_times": ["relaxations with the learned potential PET-MAD, and not DFT, 4 runs (200 atoms): 18 to 29 s each on 4 vCPUs (AMD EPYC, Intel Xeon).", "PBEsol relaxation, in VASP, 4 runs (200 atoms): 775 to 1,615 s each on 32 vCPUs (AMD EPYC).", "r²SCAN single point with optical matrix elements, in VASP, 6 runs (200 atoms): 2,029 to 3,546 s each on 32 vCPUs (AMD EPYC, Intel Xeon).", "PBEsol single point with optical matrix elements, in VASP, 6 runs (200 atoms): 1,462 to 2,225 s each on 32 vCPUs (AMD EPYC, Intel Xeon).", "LDA single point with optical matrix elements, in VASP, 6 runs (200 atoms): 1,051 to 1,722 s each on 32 vCPUs (AMD EPYC, Intel Xeon)."]}